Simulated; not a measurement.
{"formula": "YTiO3", "space_group": "Pnma", "property": "relaxed structure and ground state", "method": {"name": "BLYP", "program": "dft", "in_general": "The crystal is relaxed with density functional theory in a plane-wave PAW code, using BLYP, a GGA functional, with spin. DFT starts from a learned potential's guess (PET-MAD or PET-OMat) where that lies near the starting structure, and from the starting structure too where the guess goes far. A few collinear magnetic orders are tried wherever a moment survives, and the relaxation keeps the starting symmetry unless such an order lowers it. All this is at 0 K, for perfectly ordered crystals, without zero-point energy, spin–orbit coupling, a Hubbard U or long-range dispersion forces.", "caveats": ["The ground state's runs didn't search the filling of the open d or f shell, so a state of lower energy, perhaps with a gap, may have been missed."]}, "values": {"volume_Å3_per_atom": 12.04, "density_g_per_cm3": 5.1, "formation_energy_eV_per_atom": -3.345, "band_gap_eV": 0.0, "magnetic_order": "ferromagnetic", "net_spin_moment_μB_per_formula_unit": 1.0, "largest_atomic_spin_moment_μB": 0.66}, "structure": {"cell": {"a": 5.744, "b": 7.777, "c": 5.39}, "sites": [["Y", "4c", 0.07, 0.25, 0.4786], ["Ti", "4a", 0, 0, 0], ["O", "4c", 0.4523, 0.25, 0.6227], ["O", "8d", 0.1972, 0.5592, 0.6913]], "relaxed_in": "BLYP", "starting_structure": "a measured one from the Crystallography Open Database", "before_relaxation": {"space_group": "Pnma", "cell": {"a": 5.689, "b": 7.609, "c": 5.335}, "sites": [["Y", "4c", 0.0734, 0.25, 0.4789], ["Ti", "4a", 0, 0, 0], ["O", "4c", 0.4575, 0.25, 0.6209], ["O", "8d", 0.1906, 0.5582, 0.6903]]}}, "measured": ["Measured at 293 K: a = 5.689 Å, b = 7.609 Å and c = 5.335 Å (Hester et al., Acta Crystallographica B, 1997; COD 2101923). The relaxed volume is 4.3% larger. In the measured cell, the relaxed fractional coordinates put every atom within 0.04 Å of its measured place."], "notes_on_the_results": {"notes": ["Relaxed YTiO₃: space group Pnma, 20 atoms in the primitive cell, 12.04 Å³ per atom, 5.10 g/cm³", "Neighbours: Y has 8 O at 2.25 to 2.76 Å [1 more O at 3.31 Å]. Ti has 6 O at 2.07 Å [TiO₆ octahedron, angles 86 to 94°]. O1 has 2 Ti at 2.07 Å and 2 Y at 2.25 and 2.33 Å. O2 has 2 Ti at 2.07 Å (144° apart) and 3 Y (1 at 2.32, 1 at 2.53 and 1 at 2.76 Å). The shortest Y–Ti distance is 3.15 Å, Y–Y 3.78 Å and Ti–Ti 3.89 Å.", "Formation energy: −3.345 eV per atom, from hcp Y (space group P6_3/mmc), hcp Ti (space group P6_3/mmc) and O₂ molecules.", "Magnetism: ferromagnetic, with a net moment of 1.00 μB per formula unit (μ₀M = 0.194 T). The pairs that O bridges at over 140° are Ti–O–Ti at 3.94 Å (144°). The moments within atomic spheres, whose radii are about 0.4 of each atom's shortest bond and so grow with it, are Ti 0.66 μB.", "This is the lowest state found from 19 collinear starts. On the structure relaxed from parallel spins, rougher runs with fewer k-points give the states these energies in meV per Ti, by the share of Ti–Ti pairs that are opposed: parallel, 0; half at 3.89 Å, none at 3.94 Å and none at 5.39 Å, +4.8; all at 3.89 Å, none at 3.94 Å and none at 5.39 Å, +13.5; none at 3.89 Å, 1/4 at 3.94 Å and half at 5.39 Å, +14.4; none at 3.89 Å, all at 3.94 Å and none at 5.39 Å (0.4 μB on Ti), +65. With each relaxed and with the full k-points, the best other state of short period lies 12.0 meV per Ti higher. An order that turns over less often, as with two layers up and two down, or unevenly, as with one spin in four, lies closer to parallel spins, at +4.8 meV per Ti with the full k-points, but isn't counted as the best other state. The list leaves out further states, from +27 up.", "Band gap (BLYP): none, so it is a metal. The density of states at the Fermi level, averaged over about 0.1 eV, is 0.30 per eV per atom. Its spin polarisation is 100%, in favour of the majority spin. It is a half-metal: the minority spin has a gap of 3.85 eV, with the Fermi level 3.67 eV above the gap's lower edge."]}, "run_times": {"this_calculation": ["BLYP single point, 15 runs: from 4 s (20 atoms, 72 k-points, light settings) to 64 s (40 atoms, 36 k-points, spin-polarised, light settings) on 4 vCPUs (AMD EPYC), summing to 5.8 min.", "BLYP single point, 13 runs (spin-polarised): from 10 s (40 atoms, 36 k-points, light settings) to 1.8 min (40 atoms, 196 k-points) on 16 vCPUs, summing to 6.7 min.", "BLYP relaxation, 4 runs (spin-polarised): from 1.7 min (20 atoms, 180 k-points, 7 steps) to 3.5 min (40 atoms, 96 k-points, 7 steps) on 16 vCPUs, summing to 9.8 min.", "BLYP single point with band energies, 2 runs (20 atoms, 392 k-points, spin-polarised): 34 s (bands at 4 k-points) and 47 s (bands at 180 k-points) on 16 vCPUs.", "Together these used 5.2 vCPU-hours."]}}